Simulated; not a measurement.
{"formula": "ZrTeO5", "space_group": "C2/c", "property": "refractive index and optical absorption", "method": {"name": "r²SCAN by independent particles, moved to HSE06's gap, without excitons, local fields, phonons or spin–orbit coupling", "program": "dft", "known_error": "In our tests on 54 crystals with direct gaps over 1.2 eV, it missed the refractive index measured below the gap by 3% on average, while Abbe numbers were about a quarter too high, and absorption near the edge was often only half the measured."}, "notes": ["If p, d or f levels of Te form a band edge, spin–orbit coupling mixes them, which can brighten a weak or forbidden transition, though not one that parity forbids, and can shrink the spread between polarisations.", "The onsets share the error of HSE06's gap. In our tests on 150 semiconductors to which it gave 1 to 4 eV, HSE06 missed the measured gap by 0.3 eV on average, and was up to about 1 eV too narrow in ionic ones.", "Coordinates of k are in the reciprocal axes of the conventional cell.", "The remaining notes are on the crystal's structure and ground state.", "The gap in r²SCAN is typically 20 to 30% too narrow, by our tests."], "values": {"refractive_index_at_long_wavelengths": 1.97, "electronic_permittivity": 3.88, "refractive_index_at_589_nm": 2.01, "refractive_index_at_589_nm_by_polarisation": {"along c": 1.94, "along b": 1.98, "perpendicular to the bc plane": 2.1}, "birefringence_at_long_wavelengths": 0.145, "birefringence_at_589_nm": 0.16, "abbe_number": 37, "onset_of_direct_absorption_at_1_per_μm_eV": 5.07, "onset_above_band_gap_eV": 1.39, "onset_of_direct_absorption_at_10_per_μm_eV": 5.68, "direct_absorption_at_589_nm_per_μm": 0, "efficiency_of_an_ideal_solar_cell_0.5_μm_thick_by_direct_absorption_percent": 0.0}, "structure": {"cell": {"a": 8.547, "b": 6.223, "c": 7.372, "beta": 115.44}, "sites": [["Zr", "4e", 0, 0.4632, 0.25], ["Te", "4a", 0, 0, 0], ["O", "4e", 0, 0.1014, 0.25], ["O", "8f", 0.012, 0.3028, 0.9667], ["O", "8f", 0.2407, 0.0226, 0.6251]], "relaxed_in": "r²SCAN", "starting_structure": "a guess, made by putting other elements into another crystal's structure, and relaxing or resizing it with learned potentials"}, "ground_state": {"method": "r²SCAN", "program": "dft", "energy_above_hull_meV_per_atom": 0, "magnetic_order": "none"}, "notes_on_the_results": {"notes": ["Every transition is moved up by 1.13 eV, which makes the least direct gap 4.12 eV, as in HSE06. The band gap in HSE06 is 3.67 eV, and without phonons nothing is absorbed between the two.", "The transition across r²SCAN's least direct gap, at the zone-boundary point k = (1, 0, 0), is forbidden or nearly so: its Kane energy 2|p|²/m is under 0.01 eV. The first transition at that point whose mean Kane energy is 1 eV or more lies 1.44 eV higher.", "Direct absorption that is under 1 per μm, but can still matter in a thick piece, begins at the least direct gap of 4.12 eV.", "Some polarisation reaches 1 per μm at 4.88 eV, and at 5.13 eV all of them do, a spread of 0.25 eV. The first polarisation lies along a and the last nearly perpendicular to the ab plane, 80° apart.", "Up to 11 eV, the mean ε₂, smoothed, has a peak of 6.5 at 7.5 eV."]}, "run_times": {"this_property": ["HSE06 single point with band energies (14 atoms, 63 k-points, bands at 5 k-points): 25 s on 16 vCPUs (AMD EPYC).", "r²SCAN single point with independent-particle optics, 2 runs (14 atoms, 128 k-points): 20 s (1 k-point for the optics, 32 empty bands) and 4.5 min (50 empty bands) on 4 vCPUs (AMD EPYC).", "Together these used 26 vCPU-minutes."]}}